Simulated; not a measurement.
{"formula": "Sn4TeSe4", "space_group": "I4/m", "property": "optical response and colour of a metal", "method": {"name": "r²SCAN+rVV10", "program": "dft", "known_error": "In our tests on 21 metals, its reflectance near 633 nm missed the measured one by 4 percentage points in the median, but by 19 to 28 in copper, TiN and AuAl₂, and in an earlier test by 38 in VN."}, "notes": ["The spectrum is that of independent particles, without local fields or spin–orbit coupling. The free electrons' damping isn't calculated, but taken as 0.1 eV. The transitions between bands are smeared by 0.1 eV, and their lifetimes, which would smooth peaks and dips, are left out.", "A reflectance is a flat surface's at normal incidence, and the colour is that of its mirror reflection in daylight. They and ε are means over polarisations. The film is free-standing and has that mean ε, and the sunlight is AM1.5G. The sphere is far smaller than the wavelength, and a value for a range is a mean over photon energy. The dip is the lowest clear local minimum from 390 to 750 nm, and its place is only rough.", "The lowest plasmon is taken as the first energy at which ε₁ rises through zero with an ε₂ under 2, or under 5 if that zero is sharp. The strongest peak of energy loss can lie far higher. Over 8 eV ε₁ often grazes zero, so the plasmon can be many eV wide, and another zero could have counted. Its energy hasn't been tested against measurement."], "values": {"unscreened_plasma_energy_of_free_electrons_eV": 3.67, "least_unscreened_plasma_energy_over_polarisations_eV": 3.49, "polarisation_of_plasmon_and_onset": "along c", "lowest_plasmon_eV": 15.86, "interband_onset_eV": null, "reflectance_percent": {"450 nm": 55, "550 nm": 55, "633 nm": 47, "650 nm": 45}, "permittivity_at_633_nm": {"ε1": 21, "ε2": 16}, "dip_in_reflectance": {"wavelength_nm": 400, "reflectance_percent": 50}, "interband_ε2": {"0.5 eV": 32, "0.75 eV": 18, "1 eV": 11, "1.25 eV": 5.6, "1.5 eV": 4.9, "2 eV": 18, "3 eV": 15, "5 eV": 5.6}, "colour_CIELAB": {"L*": 78, "a*": -5, "b*": -2, "C*": 5}, "sunlight_absorbed_by_an_opaque_piece_percent": 51, "daylight_through_a_10_nm_film_percent": 17, "width_of_hyperbolic_range_eV": 0.0, "absorption_of_a_small_sphere_in_water_um2_per_um3": {"400 to 700 nm": 10, "700 to 1350 nm": 7.9}, "mean_interband_ε2_from_800_to_2500_nm": 13}, "structure": {"cell": {"a": 9.368, "c": 5.8}, "sites": [["Sn", "8h", 0.0964, 0.3041, 0], ["Te", "2a", 0, 0, 0], ["Se", "8h", 0.1893, 0.6035, 0]], "relaxed_in": "r²SCAN+rVV10", "starting_structure": "a calculated one from the Alexandria database"}, "ground_state": {"method": "r²SCAN+rVV10", "program": "dft", "energy_above_hull_meV_per_atom": 61, "magnetic_order": "none"}, "notes_on_the_results": {"notes": ["The free electrons' plasma energy is 3.67 eV (3.5 across c and 4.0 along c). The plasmon is given for light polarised along c, where the crystal conducts best. That polarisation's ε₁ first rises through zero at 1.08 eV, but with an ε₂ of 5.5 that is too damped to count as a plasmon. The lowest zero that is sharp, or has little loss, is the plasmon at 15.86 eV.", "Up to 8 eV, the mean ε₂ of the transitions between bands has a local peak of 28 at 2.4 eV. For light polarised along c, the ε₂ of the transitions between bands is already over 1 at 0.3 eV, the lowest energy that is looked at, so no onset is given. A clear window, in which it stays under 1 just above the plasmon, is looked for only where the plasmon lies under 5 eV.", "At 633 nm, depending on the polarisation, it reflects 44% across c and 53% along c, a contrast of 10 points by the unrounded values.", "Between 0.5 and 5 eV, a small sphere of it in water absorbs with its most prominent peak at 1.24 eV, where its cross-section for each volume is 13 μm² per μm³ and ε is −2.0 + 7.4i for the polarisation that absorbs most. By 5 eV that cross-section has risen further, to 98. The sphere's plasmon needs ε₁ near −3.5 and a small ε₂.", "From 6.66 eV to 7.43 eV, ε₁ is negative for one polarisation and positive for another, and that is the widest of several such stretches. But to count as hyperbolic it has to be larger in size than ε₂ in both, and no such range is 0.05 eV wide. Within that stretch it comes nearest at 6.97 eV, where ε is −1.1 + 3.3i across c and 1.0 + 3.0i along c."]}, "run_times": {"this_property": ["r²SCAN+rVV10 single point with independent-particle optics (9 atoms, 256 k-points, 128-point k-mesh for the optics, 139 bands, k·p interpolation between the k-points): 2.2 min on 4 vCPUs (AMD EPYC)."]}}